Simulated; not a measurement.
{"material": "amorphous SiO₂/largely crystalline HfO₂ with an oxide layer of 50% Dy and 50% Ta", "family": "dipole layers between amorphous silica and largely crystalline hafnia", "design": {"dopant": "Ta", "codopant": "Dy", "share": 50}, "added_cations_1e14_per_cm2": {"Dy": 3.63, "Ta": 3.63}, "method": "Learned potentials made this structure. NEP89 quenched the two films, and PET-MAD relaxed them, and then, with every mass set to 25 u, melted the middle of the stack at 5000 K, held it at 3200 K for 4.5 ps, cooled it to 1400 K in 9 ps and then to 100 K, and relaxed it. r²SCAN in our DFT code at 500 eV (PAW, Γ point, dipole correction) then relaxed it for up to 12 steps, towards 0.12 eV/Å. Atoms tagged 0 stayed where the potentials put them, and those tagged 2 moved as one body. The undoped stacks' and crystalline oxides' values were calculated beforehand in our DFT code, with the same PAW files. A threshold shift is the vacuum step of a blank, which is the same stack with a layer of HfO₂, less this stack's. The learned potential is poor for open 4f shells, so it melted Y in place of Dy, and only the DFT relaxation tells the two apart. There Dy is trivalent, with its 4f electrons held in the core, so their levels are left out of the gap.", "check_against_measurements": "This method missed its check: for six elements, differences between mean shifts were 0.32 V off, where 0.25 was allowed and predicting no change gives 0.44. That supports a large change's direction, and not its size. The other quantities are unchecked. Measured with Dy alone, in other stacks: about −0.25 V from a 1 nm cap, of which an unknown share reached the interface (Van Elshocht et al., Journal of Vacuum Science and Technology B 27, 209, 2009).", "limits": "There is no silicon channel, gate metal or fixed charge, and the layer was put at the interface by hand. The potentials have no explicit long-range electrostatics. PET-MAD's energies favour large dipoles more than r²SCAN's do, so it probably exaggerates differences between layers. The slab's free faces can set its gap. The melt's height is fixed by an assumed volume for each oxide, which the added thickness mostly repeats.", "note": "This is one small glass. Its step scatters from glass to glass by 0.6 to 1.2 V, depending on the layer, so only the mean of many is a prediction. A state's shares are as our DFT code divides it among the atoms, and another division would give other shares.", "caution": "Some of these results are doubtful; see the notes after them.", "zero_of_the_shifts": "The blank only adds HfO₂ to HfO₂, which should shift nothing, yet its vacuum step lies 0.26 ± 0.05 V from that of the stack with no layer, for an unknown cause. So the zero of these shifts is unsure by about that much, and those from the blank were mostly more negative than the measured ones. This layer's mean shift is negative from the blank and positive from the stack with no layer, so the calculation doesn't show which way it moves a threshold.", "threshold_shift_of_all_cells_V": {"mean": -0.116, "standard_error": 0.074, "cells": 128, "mean_from_the_stack_with_no_layer": 0.149}, "r2SCAN": {"vacuum_step_hafnia_less_silica_eV": -2.705, "slab_gap_eV": 3.201, "highest_filled_state_shares": {"Si": 0.03, "O": 0.95, "Hf": 0.0, "Dy": 0.03, "Ta": 0.0}, "lowest_empty_state_shares": {"Si": 0.0, "O": 0.4, "Hf": 0.58, "Dy": 0.0, "Ta": 0.02}, "threshold_shift_V": 0.303, "largest_force_left_eV_per_angstrom": 0.839, "dopants": {"Dy": {"effective_coordination_number": 4.49, "oxygen_bond_angstrom": 2.26, "share_of_its_oxygens_on_Si": 0.61, "share_of_its_oxygens_on_Hf": 0.22}, "Ta": {"effective_coordination_number": 4.3, "oxygen_bond_angstrom": 1.89, "share_of_its_oxygens_on_Si": 0.29, "share_of_its_oxygens_on_Hf": 0.41}}, "Si_O_Si_bridges": 40, "oxygens_on_one_Si": 16, "O_O_bonds": 0}, "structure_from_the_learned_potentials": {"cell_angstrom": [10.5, 10.5, 29.0], "elements": "Si O O O O O Si Si Si O O Si O O O O Si O Si O O Si Si O O O Si O O Si O O Si Si O Si O Si O O Si Si Si O O O O O Si O O O O O O O O O Si O O O Si O Si O Si O O O Si O Hf Hf Hf O O O O O O O O O O O O Hf Hf Hf O O Hf Hf Hf O Hf Hf O Hf Hf O O O O O Hf O O O Hf Hf O Hf O O O Hf O Hf O O O O O O O O Hf O O O O O O Hf Hf Hf O Hf O O O O O O Dy Dy O O O O O O Ta Ta Dy O Ta O O O Dy O O O Ta O", "tags": "111000101110100101011000000101000111100011001001010100101011011010010101222211222112211111121122212121211122111121112212211112222212212122211122111111111111111111111111", "positions_angstrom": [[8.201, 7.33, 15.832], [8.83, 5.342, 9.672], [4.329, 10.172, 9.689], [1.648, 9.165, 5.39], [3.771, 7.743, 5.012], [7.476, 1.032, 5.653], [3.695, 3.153, 12.39], [8.667, 5.42, 8.067], [6.364, 8.049, 11.09], [2.217, 9.578, 11.164], [6.801, 3.806, 10.269], [5.131, 8.196, 5.8], [8.157, 1.259, 14.016], [7.151, 5.95, 7.947], [3.136, 3.356, 6.956], [6.633, 6.445, 10.794], [9.757, 3.975, 6.044], [6.746, 6.849, 16.412], [4.71, 3.02, 6.928], [2.549, 3.406, 16.235], [1.761, 4.229, 9.24], [0.182, 9.459, 6.006], [2.316, 7.725, 5.709], [6.136, 0.165, 7.676], [9.752, 8.157, 5.669], [8.655, 4.036, 7.233], [6.038, 0.501, 6.116], [0.323, 3.286, 11.398], [9.465, 2.635, 5.239], [1.355, 4.443, 10.876], [4.958, 1.707, 5.99], [1.26, 6.576, 5.29], [10.224, 6.617, 5.854], [3.611, 9.0, 10.572], [2.74, 1.86, 12.72], [5.722, 2.637, 9.976], [0.616, 2.373, 14.398], [5.891, 5.716, 6.958], [1.317, 1.88, 8.257], [0.708, 3.971, 6.761], [5.899, 10.358, 9.246], [7.625, 5.112, 10.761], [0.189, 0.71, 8.416], [9.818, 6.382, 7.426], [6.38, 1.009, 16.415], [0.458, 9.828, 7.582], [9.933, 0.17, 5.291], [6.462, 1.178, 10.019], [9.016, 1.282, 6.007], [0.734, 5.865, 11.264], [6.062, 6.858, 5.784], [0.066, 0.278, 9.939], [9.345, 1.273, 7.628], [4.539, 5.926, 7.849], [3.434, 7.682, 9.637], [2.402, 7.455, 7.319], [10.202, 8.752, 11.621], [9.585, 5.311, 5.116], [1.433, 1.313, 13.436], [4.575, 4.996, 18.216], [4.741, 8.423, 7.37], [4.783, 8.392, 11.612], [0.593, 9.994, 11.264], [5.104, 2.772, 8.472], [7.871, 3.639, 16.984], [5.697, 9.625, 5.293], [1.774, 3.389, 7.826], [8.272, 6.747, 14.342], [5.662, 4.224, 6.358], [2.758, 4.308, 11.752], [3.788, 7.325, 8.126], [6.638, 8.992, 9.786], [4.471, 4.537, 23.548], [7.972, 9.789, 23.566], [6.221, 1.872, 22.451], [7.971, 0.757, 22.173], [7.941, 10.308, 18.372], [9.705, 2.139, 20.195], [6.223, 8.495, 23.935], [4.472, 3.284, 21.963], [7.975, 8.539, 21.98], [1.041, 10.248, 18.383], [2.655, 6.215, 16.461], [6.219, 5.684, 23.98], [6.218, 0.438, 23.987], [1.887, 8.668, 16.364], [6.261, 2.184, 20.28], [2.911, 6.232, 18.453], [4.499, 8.815, 19.899], [6.21, 6.299, 18.463], [6.166, 7.411, 20.286], [4.471, 0.756, 22.166], [9.719, 6.235, 18.691], [0.909, 3.526, 19.738], [4.471, 9.791, 23.563], [0.971, 0.758, 22.166], [0.971, 4.538, 23.553], [7.952, 3.604, 19.935], [4.474, 8.536, 21.979], [6.187, 0.887, 18.621], [7.97, 4.537, 23.551], [4.479, 3.444, 13.766], [2.721, 0.441, 23.984], [9.548, 0.658, 16.496], [9.761, 9.884, 20.071], [4.511, 10.237, 18.384], [2.723, 7.127, 22.46], [9.718, 3.245, 23.926], [9.703, 4.71, 20.094], [0.876, 2.25, 18.082], [4.487, 3.636, 19.785], [1.043, 8.769, 19.874], [9.724, 8.497, 23.936], [7.962, 8.877, 19.929], [7.85, 2.449, 18.201], [2.778, 7.41, 20.274], [7.972, 6.012, 22.168], [9.72, 1.875, 22.455], [2.65, 2.174, 20.203], [9.723, 7.128, 22.461], [2.723, 5.686, 23.981], [8.012, 7.412, 18.579], [9.805, 7.4, 20.36], [7.807, 8.953, 15.455], [4.532, 2.285, 18.304], [2.722, 3.245, 23.918], [0.967, 3.285, 21.969], [9.722, 0.44, 23.988], [2.721, 1.874, 22.449], [7.971, 3.285, 21.966], [0.537, 5.085, 15.276], [9.721, 5.685, 23.981], [0.973, 6.01, 22.167], [0.58, 4.726, 17.921], [0.972, 8.536, 21.979], [9.797, 0.785, 18.556], [0.971, 9.792, 23.562], [6.222, 7.128, 22.459], [6.22, 3.243, 23.92], [2.782, 0.866, 18.604], [6.296, 4.748, 19.969], [8.062, 4.914, 18.059], [4.473, 6.01, 22.162], [2.721, 8.498, 23.933], [2.621, 4.672, 19.796], [0.339, 0.716, 12.389], [4.637, 2.834, 15.852], [6.139, 7.714, 14.124], [0.886, 7.445, 14.144], [6.498, 3.82, 16.242], [9.184, 3.347, 16.133], [3.251, 0.851, 16.458], [4.556, 8.998, 14.844], [6.229, 9.969, 20.163], [1.023, 6.908, 15.851], [7.972, 0.384, 15.596], [9.901, 6.891, 12.539], [8.37, 4.823, 12.17], [0.744, 3.503, 16.239], [4.524, 7.515, 18.31], [1.922, 10.448, 14.168], [7.196, 8.354, 12.418], [9.382, 2.871, 12.824], [4.647, 2.667, 11.157], [2.755, 9.946, 20.125], [1.0, 7.272, 18.408], [3.018, 9.792, 15.493], [9.622, 7.096, 16.614]]}, "structure_after_r2SCAN": {"cell_angstrom": [10.5, 10.5, 29.0], "elements": "Si O O O O O Si Si Si O O Si O O O O Si O Si O O Si Si O O O Si O O Si O O Si Si O Si O Si O O Si Si Si O O O O O Si O O O O O O O O O Si O O O Si O Si O Si O O O Si O Hf Hf Hf O O O O O O O O O O O O Hf Hf Hf O O Hf Hf Hf O Hf Hf O Hf Hf O O O O O Hf O O O Hf Hf O Hf O O O Hf O Hf O O O O O O O O Hf O O O O O O Hf Hf Hf O Hf O O O O O O Dy Dy O O O O O O Ta Ta Dy O Ta O O O Dy O O O Ta O", "tags": "111000101110100101011000000101000111100011001001010100101011011010010101222211222112211111121122212121211122111121112212211112222212212122211122111111111111111111111111", "positions_angstrom": [[8.803, 7.378, 15.311], [8.893, 5.541, 9.682], [4.39, 10.124, 9.64], [1.648, 9.165, 5.39], [3.771, 7.743, 5.012], [7.476, 1.032, 5.653], [4.195, 3.835, 12.257], [8.667, 5.42, 8.067], [6.363, 7.93, 11.049], [2.278, 9.527, 10.992], [7.131, 3.732, 9.88], [5.131, 8.196, 5.8], [8.744, 1.317, 13.556], [7.151, 5.95, 7.947], [3.136, 3.356, 6.956], [6.491, 6.274, 10.716], [9.757, 3.975, 6.044], [7.338, 6.901, 15.919], [4.71, 3.02, 6.928], [3.358, 3.562, 15.884], [1.86, 4.237, 9.217], [0.182, 9.459, 6.006], [2.316, 7.725, 5.709], [6.136, 0.165, 7.676], [9.752, 8.157, 5.669], [8.655, 4.036, 7.233], [6.038, 0.501, 6.116], [0.712, 3.671, 11.662], [9.465, 2.635, 5.239], [1.605, 4.723, 10.795], [4.958, 1.707, 5.99], [1.26, 6.576, 5.29], [10.224, 6.617, 5.854], [3.687, 8.947, 10.514], [3.528, 2.509, 13.046], [5.924, 2.66, 9.854], [1.369, 2.242, 14.382], [5.891, 5.716, 6.958], [1.317, 1.88, 8.257], [0.708, 3.971, 6.761], [5.959, 10.312, 9.239], [7.65, 5.063, 10.656], [0.189, 0.71, 8.416], [9.818, 6.382, 7.426], [7.022, 1.034, 15.862], [0.458, 9.828, 7.582], [9.933, 0.17, 5.291], [6.483, 1.142, 10.026], [9.016, 1.282, 6.007], [0.95, 6.181, 10.876], [6.062, 6.858, 5.784], [0.074, 0.338, 9.948], [9.345, 1.273, 7.628], [4.539, 5.926, 7.849], [3.471, 7.608, 9.643], [2.402, 7.455, 7.319], [10.273, 9.19, 11.907], [9.585, 5.311, 5.116], [2.252, 1.5, 13.21], [5.281, 5.14, 17.642], [4.741, 8.423, 7.37], [4.84, 8.376, 11.547], [0.805, 10.204, 11.255], [5.104, 2.772, 8.472], [8.548, 3.793, 16.349], [5.697, 9.625, 5.293], [1.774, 3.389, 7.826], [8.78, 6.548, 13.949], [5.662, 4.224, 6.358], [3.088, 4.764, 11.562], [3.788, 7.325, 8.126], [6.713, 8.946, 9.802], [5.188, 4.689, 22.943], [8.688, 9.941, 22.961], [6.938, 2.024, 21.846], [8.688, 0.909, 21.569], [8.65, 10.439, 17.783], [10.397, 2.273, 19.608], [6.939, 8.647, 23.33], [5.189, 3.436, 21.358], [8.692, 8.69, 21.376], [1.749, 10.354, 17.749], [3.322, 6.386, 15.865], [6.936, 5.836, 23.376], [6.934, 0.59, 23.382], [2.393, 8.794, 15.572], [6.977, 2.316, 19.664], [3.613, 6.371, 17.825], [5.196, 8.954, 19.312], [6.895, 6.423, 17.939], [6.885, 7.554, 19.71], [5.188, 0.908, 21.561], [10.414, 6.361, 18.115], [1.618, 3.674, 19.19], [5.187, 9.943, 22.958], [1.687, 0.91, 21.562], [1.688, 4.69, 22.948], [8.659, 3.728, 19.314], [5.19, 8.688, 21.375], [6.89, 1.002, 18.022], [8.686, 4.688, 22.947], [5.152, 4.521, 13.425], [3.438, 0.593, 23.379], [10.177, 0.908, 15.962], [10.474, 10.023, 19.476], [5.228, 10.365, 17.832], [3.439, 7.279, 21.855], [10.434, 3.397, 23.322], [10.385, 4.848, 19.533], [1.595, 2.366, 17.559], [5.18, 3.755, 19.161], [1.745, 8.905, 19.26], [10.441, 8.649, 23.332], [8.676, 9.017, 19.326], [8.584, 2.598, 17.55], [3.477, 7.554, 19.68], [8.688, 6.164, 21.563], [10.437, 2.027, 21.85], [3.402, 2.309, 19.593], [10.439, 7.28, 21.856], [3.44, 5.837, 23.376], [8.711, 7.555, 17.973], [10.505, 7.549, 19.764], [8.781, 8.982, 15.071], [5.259, 2.423, 17.647], [3.439, 3.397, 23.314], [1.683, 3.437, 21.364], [10.439, 0.592, 23.383], [3.438, 2.026, 21.845], [8.687, 3.437, 21.361], [1.355, 5.072, 14.694], [10.438, 5.837, 23.376], [1.689, 6.162, 21.562], [1.257, 4.847, 17.409], [1.688, 8.687, 21.374], [10.516, 0.916, 17.969], [1.688, 9.944, 22.957], [6.938, 7.279, 21.855], [6.937, 3.395, 23.315], [3.493, 0.974, 17.964], [6.997, 4.867, 19.403], [8.726, 5.034, 17.467], [5.189, 6.162, 21.558], [3.438, 8.649, 23.328], [3.32, 4.806, 19.188], [1.102, 1.058, 12.177], [5.284, 2.84, 15.238], [6.374, 6.598, 13.819], [1.264, 7.438, 13.545], [7.142, 3.888, 15.618], [9.811, 3.635, 15.375], [4.035, 0.797, 15.848], [5.184, 8.511, 14.414], [6.944, 10.098, 19.579], [1.603, 6.956, 15.218], [8.644, 0.376, 15.107], [10.017, 7.114, 12.099], [8.312, 4.734, 12.09], [1.554, 3.578, 15.788], [5.216, 7.656, 17.734], [3.033, 10.588, 13.467], [7.28, 7.941, 12.363], [9.776, 3.274, 13.113], [5.023, 3.054, 11.122], [3.448, 10.09, 19.512], [1.686, 7.416, 17.802], [3.847, 9.669, 14.881], [10.263, 7.021, 16.035]]}, "notes_on_the_results": {"known_limit": "Where our DFT code holds a lanthanide's 4f shell in the core, it uses pslibrary's PAW files with an added f projector. That projector was set by agreement with VASP, so a repeat in VASP isn't wholly independent. "}, "run_times": ["melt and quench of 2 cells with the learned potential PET-MAD, 64 runs (168 atoms): 2,017 to 6,355 s each on 4 vCPUs (AMD EPYC, Intel Xeon).", "r²SCAN relaxation in our DFT code, 128 runs (168 atoms): 111 to 1,017 s each on 16 vCPUs (AMD EPYC, Intel Xeon).", "HSE06 single point in our DFT code, 4 runs (168 atoms): 610 to 1,222 s each on 16 vCPUs (AMD EPYC, Intel Xeon)."]}